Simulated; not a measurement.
{"formula": "Sc3CuSn3", "space_group": "C2/m", "property": "electric field gradients and quadrupole couplings", "method": {"name": "r²SCAN", "program": "dft", "known_error": "In our tests on 74 crystals, none a known magnet or with a U, 83 quadrupole couplings lay typically 10% from the measured ones, but small ones can be far off, and in four salts with nearly degenerate d orbitals Fe's Mössbauer splittings were mostly 1.6 to 3 times too large."}, "notes": ["The gradients are for atoms at rest. Vzz is the tensor's principal value of largest size. A coupling is the size of eQVzz/h, for the isotope's tabulated quadrupole moment Q (Stone, IAEA, INDC(NDS)-0833, 2021). A site's number counts its element's sites in the structure's order.", "Spin–orbit coupling is left out, which can move the gradients at and beside Sn. In our tests it moved some heavy elements' by next to nothing, and Bi's in Bi₂Se₃ by over half.", "The gradients are those of the magnetic state, whose order, uneven filling of the orbitals or slight distortion can give a site a gradient or an asymmetry that the structure's symmetry forbids. Where it makes a site's atoms differ, the largest is given. An NQR line leaves out the hyperfine field of that order, which would split it."], "caution": "The crystal's structure or ground state is in some doubt; see the notes after the results.", "structure": {"cell": {"a": 10.665, "b": 4.265, "c": 14.117, "beta": 108.45}, "sites": [["Sc", "4i", 0.0291, 0, 0.3843], ["Sc", "4i", 0.0932, 0, 0.9212], ["Sc", "4i", 0.2288, 0, 0.2301], ["Cu", "4i", 0.2744, 0, 0.6165], ["Sn", "4i", 0.3542, 0, 0.4514], ["Sn", "4i", 0.365, 0, 0.9237], ["Sn", "4i", 0.4907, 0, 0.7661]], "relaxed_in": "r²SCAN", "starting_structure": "a guess, made by putting other elements into a known structure and scaling its cell"}, "values": {"sites": {"Sc1": {"Vzz_1e21_V_per_m2": 1.76, "asymmetry": 0.38, "isotope": "45Sc", "quadrupole_coupling_size_MHz": 9.35, "highest_NQR_line_MHz": 1.97}, "Sc2": {"Vzz_1e21_V_per_m2": 0.55, "asymmetry": 0.77, "isotope": "45Sc", "quadrupole_coupling_size_MHz": 2.91, "highest_NQR_line_MHz": 0.584}, "Sc3": {"Vzz_1e21_V_per_m2": 1.07, "asymmetry": 0.67, "isotope": "45Sc", "quadrupole_coupling_size_MHz": 5.7, "highest_NQR_line_MHz": 1.16}, "Cu": {"Vzz_1e21_V_per_m2": 1.21, "asymmetry": 0.4, "Vzz_axis": "at 76° to its shortest bond (to Sn)", "isotope": "63Cu", "quadrupole_coupling_size_MHz": 6.45, "highest_NQR_line_MHz": 3.31}, "Sn1": {"Vzz_1e21_V_per_m2": 15.4, "asymmetry": 0.08}, "Sn2": {"Vzz_1e21_V_per_m2": -11.4, "asymmetry": 0.46}, "Sn3": {"Vzz_1e21_V_per_m2": 12.8, "asymmetry": 0.45}}}, "ground_state": {"method": "r²SCAN", "program": "dft", "energy_above_hull_meV_per_atom": 83, "magnetic_order": "ferromagnetic", "kind_of_order_is_decided_in_this_method": false}, "notes_on_the_results": {"notes": ["By Löwdin's projections, Cu's d orbitals hold 9.73 electrons, and dxy + dx²−y² − (dxz + dyz)/2 − dz² is −0.02, with z along the axis of Vzz. These counts move charge from anions to cations, so they compare only between sites with like neighbours, and to about 0.03 electron. A positive imbalance makes Vzz more positive, but uneven p orbitals, which aren't counted, often outweigh it.", "At Sc1, Sc2, Sc3, Sn1, Sn2 and Sn3, a coarser mesh of k-points may change the gradient by up to a quarter, or by 0.04 × 10²¹ V/m² where it is small.", "The remaining notes are on the crystal's structure and ground state.", "The magnetic order is undecided, since the lowest states are too close to rank with confidence. DFT often gives a metal weak moments that the real one lacks, so this one's may not be real."]}, "run_times": {"this_property": ["r²SCAN single point with electric field gradients, 2 runs (14 atoms, spin-polarised): 77 s (288 k-points) and 91 s (735 k-points) on 16 vCPUs.", "r²SCAN single point (14 atoms, 288 k-points, spin-polarised): 2.0 min on 16 vCPUs (Intel Xeon).", "Together these used 77 vCPU-minutes."]}}